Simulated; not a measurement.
{"formula": "Ti4CrZn3", "space_group": "P4/mmm", "property": "relaxed structure and formation energy", "method": {"name": "r²SCAN", "program": "dft", "known_error": "On magnetic metals in our tests, it missed measured formation enthalpies by 0.08 eV per atom and volumes by 2% on average. Its competing phases and elements may have used any of our builds. Put on one zero, their energies agreed within 0.13 meV per atom in nine of ten, but about one magnetic run in fifty ended in another state."}, "notes": ["A learned potential took the relaxation's first steps, and DFT finished it. No distortion of lower symmetry was looked for, except any that an order of spins or orbitals brings, so the crystal may be unstable against one.", "The hull is built from a list of measured and predicted phases of these elements, in the same method. Most of those were relaxed by a learned potential and then loosely by DFT, which in a few left the potential's cell as it was.", "In our tests the cohesive energies of 22 transition metals missed by 0.4 eV per atom on average, and a compound carries its elements' errors in proportion.", "The states at the Fermi level are averaged over about 0.1 eV.", "A label such as Ti1 counts that element's sites, in the structure's order.", "Our list of phases has no other structure of this formula, so none was compared.", "r²SCAN puts the magnetic metals Cr, Fe and Co too low in energy beside many of their compounds, so one that has been made can seem unstable, most of all where that element is among its competing phases. In our tests, the formation energies of CoSb, Co₂P, Zr₂Co, HfCo₂, FeGe, FeSi and Cr₃Si lay about 0.1 to 0.2 eV per atom above measured ones, but those of Pt's alloys with Cr or Fe (CrPt₃, FePt, FePt₃ and Fe₃Pt) lay about as far below.", "r²SCAN can give a metal moments that are too large, or that the real one lacks, and can choose the wrong order."], "values": {"formation_energy_eV_per_atom": -0.171, "energy_above_hull_meV_per_atom": 28, "cohesive_energy_eV_per_atom": 3.5, "band_gap_eV": 0.0, "states_at_fermi_level_per_eV_per_atom": 0.51, "unenhanced_sommerfeld_coefficient_mJ_per_K2_per_mol_of_atoms": 1.19, "density_g_per_cm3": 6.01, "volume_Å3_per_atom": 15.17, "magnetic_order": "antiferromagnetic", "kind_of_order_is_decided_in_this_method": true, "net_moment_μB_per_formula_unit": 0.0, "dimensions_of_bonding": 3, "is_polar": false, "nearest_neighbours_Å": {"Ti–Cr": 2.62, "Ti–Zn": 2.72}, "neighbours": {"Ti1": "4 Cr at 2.62 Å, 4 Zn at 2.72 Å and 6 Ti (1 at 2.92, 4 at 3.07 and 1 at 3.31 Å)", "Ti2": "8 Zn (4 at 2.73 and 4 at 2.74 Å) and 6 Ti (4 at 3.07, 1 at 3.31 and 1 at 3.32 Å)", "Cr": "8 Ti at 2.62 Å, 4 Cr at 3.07 Å and 2 Zn at 3.10 Å", "Zn1": "8 Ti at 2.73 Å and 4 Zn at 3.07 Å", "Zn2": "8 Ti (4 at 2.72 and 4 at 2.74 Å), 4 Zn at 3.07 Å and 1 Cr at 3.10 Å"}, "lowest_mixture_of_other_formulas": [{"formula": "TiZn", "space_group": "P4/mmm", "share_of_atoms": 0.5, "formation_energy_eV_per_atom": -0.263, "structure_is_by_analogy": true}, {"formula": "Ti2Zn", "space_group": "I4/mmm", "share_of_atoms": 0.375, "formation_energy_eV_per_atom": -0.18, "structure_is_from": "the Materials Project"}, {"formula": "Cr", "share_of_atoms": 0.125}], "energy_above_that_mixture_meV_per_atom": 28}, "structure": {"cell": {"a": 3.072, "c": 12.866}, "sites": [["Ti", "2g", 0, 0, 0.1135], ["Ti", "2g", 0, 0, 0.3709], ["Cr", "1c", 0.5, 0.5, 0], ["Zn", "1d", 0.5, 0.5, 0.5], ["Zn", "2h", 0.5, 0.5, 0.2411]], "relaxed_in": "r²SCAN", "before_relaxation": {"source": "a calculated one from the Alexandria database", "space_group": "P4/mmm", "cell": {"a": 3.093, "c": 12.714}, "sites": [["Ti", "2g", 0, 0, 0.111], ["Ti", "2g", 0, 0, 0.3712], ["Cr", "1c", 0.5, 0.5, 0], ["Zn", "1d", 0.5, 0.5, 0.5], ["Zn", "2h", 0.5, 0.5, 0.2428]]}}, "notes_on_the_results": {"notes": ["The formation energy is relative to ω-Ti (lower in r²SCAN than its usual form), antiferromagnetic bcc Cr and hcp Zn."]}, "run_times": {"relaxation_and_ground_state": ["The learned potential PET-OMat, first guess at the structure, which DFT may not use (8 atoms): 11 s on 4 vCPUs (AMD EPYC).", "r²SCAN single point, 5 runs (spin-polarised): from 11 s (8 atoms, 72 k-points) to 99 s (16 atoms, 196 k-points, light settings) on 4 vCPUs (AMD EPYC), summing to 4.7 min.", "r²SCAN single point (16 atoms, 196 k-points, spin-polarised, light settings): 50 s on 16 vCPUs (AMD EPYC).", "r²SCAN relaxation, 3 runs (spin-polarised): from 16 s (8 atoms, 288 k-points, 7 steps) to 51 s (16 atoms, 144 k-points, 9 steps) on 16 vCPUs (AMD EPYC), summing to 96 s.", "r²SCAN single point, 12 runs: from 5 s (8 atoms, 507 k-points, light settings) to 33 s (8 atoms, 768 k-points, spin-polarised) on 4 vCPUs (AMD EPYC), summing to 3.2 min.", "r²SCAN single point, 5 runs (16 atoms, spin-polarised): from 14 s (392 k-points) to 36 s (200 k-points, light settings) on 16 vCPUs (AMD EPYC), summing to 2.1 min.", "r²SCAN single point with band energies (16 atoms, 392 k-points, bands at 120 k-points, spin-polarised): 29 s on 16 vCPUs (AMD EPYC).", "Together these used 1.9 vCPU-hours."]}}